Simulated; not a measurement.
{"formula": "C11H17N5O", "space_group": "P-1", "property": "orbital make-up of the electronic states", "method": {"name": "r²SCAN+rVV10, with Löwdin's projections of the states", "program": "our DFT code", "known_error": "In our tests on 61 crystals, our DFT code and VASP agreed within 0.05 eV on a centre and 1 point on a share nine times in ten, but another choice of orbitals often changes a share by 10 to 60% of itself, and typically moves a centre by 0.1 eV, or by 0.3 for an early metal's d and 0.7 for a metal's p."}, "notes": ["Our DFT code projects the states on free atoms' orbitals, made orthogonal by Löwdin's method, and our own script averages over energy, so counts and shares are approximate.", "A shell's centre is the mean energy of the middle 80% of its filled states, over all its element's atoms, and its marks are the means around their 10% and 90% points. Its count includes its share of the bonds, so a formally empty shell has one too.", "What a shell has below the lowest energy that is counted, as in the 2s bands of N, O and F, is left out, so its count can be short.", "Energies are from the valence-band top, and states are counted down to −12 eV. A shell may have gaps between its marks, so its centre is a mean and needn't be a level. Weight in a distant band can pull a mark far out, and the centre too.", "The shares of the highest filled and the lowest empty state are means over any states that are degenerate with them. Those within 0.3 eV can differ, since a flatter band nearby can outweigh that state.", "The rest of the states lies in shells that aren't named, such as most elements' outer s, or in no orbital, as between the atoms.", "The remaining notes are on the crystal's structure and ground state.", "In a crystal of molecules, the gap in r²SCAN+rVV10 was typically 35 to 45% narrower than by G₀W₀ in our tests."], "structure": {"cell": {"a": 6.45, "b": 9.136, "c": 10.406, "alpha": 65.62, "beta": 81.66, "gamma": 89.25}, "sites": [["C", "2i", 0.0016, 0.3465, 0.2216], ["C", "2i", 0.0848, 0.1987, 0.2017], ["C", "2i", 0.1472, 0.4016, 0.2981], ["C", "2i", 0.1602, 0.9938, 0.836], ["C", "2i", 0.1881, 0.1316, 0.6915], ["C", "2i", 0.2872, 0.284, 0.692], ["C", "2i", 0.3079, 0.2314, 0.1202], ["C", "2i", 0.3728, 0.4322, 0.2208], ["C", "2i", 0.4527, 0.2866, 0.1965], ["C", "2i", 0.4598, 0.8441, 0.4139], ["C", "2i", 0.4766, 0.7338, 0.3383], ["H", "2i", 0.0069, 0.5567, 0.8833], ["H", "2i", 0.0387, 0.1532, 0.6503], ["H", "2i", 0.0818, 0.0976, 0.3061], ["H", "2i", 0.0897, 0.5113, 0.3061], ["H", "2i", 0.1561, 0.6819, 0.717], ["H", "2i", 0.1412, 0.3089, 0.4071], ["H", "2i", 0.2364, 0.2948, 0.7918], ["H", "2i", 0.2375, 0.3883, 0.605], ["H", "2i", 0.3041, 0.3258, 0.0131], ["H", "2i", 0.3221, 0.0103, 0.5563], ["H", "2i", 0.3628, 0.1244, 0.1062], ["H", "2i", 0.3793, 0.5365, 0.1181], ["H", "2i", 0.3865, 0.621, 0.4054], ["H", "2i", 0.3905, 0.685, 0.8662], ["H", "2i", 0.4065, 0.7894, 0.2404], ["H", "2i", 0.4666, 0.1878, 0.2995], ["H", "2i", 0.4763, 0.4634, 0.2813], ["O", "2i", 0.2961, 0.8747, 0.4742], ["N", "2i", 0.0509, 0.8541, 0.8745], ["N", "2i", 0.0742, 0.7581, 0.0092], ["N", "2i", 0.1947, 0.8379, 0.0496], ["N", "2i", 0.2516, 0.9848, 0.9446], ["N", "2i", 0.347, 0.0949, 0.595]], "relaxed_in": "r²SCAN+rVV10", "starting_structure": "a measured one from the Crystallography Open Database"}, "values": {"filled_shells": {"C 2p": {"electrons_per_atom": 2.8, "centre_eV": -4.12, "lower_mark_eV": -8.5, "upper_mark_eV": -1.2}, "H 1s": {"electrons_per_atom": 0.7, "centre_eV": -4.34, "lower_mark_eV": -9.1, "upper_mark_eV": -1.3}, "O 2p": {"electrons_per_atom": 4.7, "centre_eV": -2.56, "lower_mark_eV": -6.1, "upper_mark_eV": -0.1}, "N 2p": {"electrons_per_atom": 3.3, "centre_eV": -3.99, "lower_mark_eV": -9.8, "upper_mark_eV": -0.5}}, "shares_within_0.3_eV_of_the_valence_band_top_percent": {"O 2p": 50, "N 2p": 30, "C 2p": 14, "H 1s": 3, "the rest": 3}, "shares_within_0.3_eV_of_the_conduction_band_bottom_percent": {"N 2p": 80, "C 2p": 12, "H 1s": 2, "the rest": 5}, "shares_of_the_highest_filled_state_percent": {"O 2p": 63, "C 2p": 17, "N 2p": 15, "H 1s": 2, "the rest": 2}, "shares_of_the_lowest_empty_state_percent": {"N 2p": 78, "C 2p": 16, "H 1s": 2, "the rest": 5}}, "ground_state": {"method": "r²SCAN+rVV10", "program": "our DFT code", "energy_above_hull_meV_per_atom": 177, "magnetic_order": "none"}, "run_times": {"this_property": ["Our DFT code, r²SCAN+rVV10 single point with density of states (68 atoms, 36 k-points, 378-point k-mesh for the density of states): 3.0 min on 16 vCPUs (Intel Xeon)."]}}